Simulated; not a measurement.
{"material": "amorphous SiO₂/largely crystalline HfO₂ with an oxide layer of 75% Ta and 25% Lu", "family": "dipole layers between amorphous silica and largely crystalline hafnia", "design": {"dopant": "Lu", "codopant": "Ta", "share": 75}, "added_cations_1e14_per_cm2": {"Lu": 1.81, "Ta": 5.44}, "method": "Learned potentials made this structure. NEP89 quenched the two films, and PET-MAD relaxed them, and then, with every mass set to 25 u, melted the middle of the stack at 5000 K, held it at 3200 K for 4.5 ps, cooled it to 1400 K in 9 ps and then to 100 K, and relaxed it. r²SCAN at 500 eV (PAW, Γ point, dipole correction) then relaxed it for up to 12 steps, towards 0.12 eV/Å. Atoms tagged 0 stayed where the potentials put them, and those tagged 2 moved as one body. The undoped stacks' and crystalline oxides' values were calculated beforehand in the DFT code, with the same PAW files. A threshold shift is the vacuum step of a blank, which is the same stack with a layer of HfO₂, less this stack's.", "check_against_measurements": "This method missed its check: for six elements, differences between mean shifts were 0.32 V off, where 0.25 was allowed and predicting no change gives 0.44. That supports a large change's direction, and not its size. The other quantities are unchecked. No measured shift was compared for Lu.", "limits": "There is no silicon channel, gate metal or fixed charge, and the layer was put at the interface by hand. The potentials have no explicit long-range electrostatics. PET-MAD's energies favour large dipoles more than r²SCAN's do, so it probably exaggerates differences between layers. The slab's free faces can set its gap. The melt's height is fixed by an assumed volume for each oxide, which the added thickness mostly repeats.", "note": "This is one small glass. Its step scatters from glass to glass by 0.6 to 1.2 V, depending on the layer, so only the mean of many is a prediction. A state's shares are as the DFT code divides it among the atoms, and another division would give other shares.", "zero_of_the_shifts": "The blank only adds HfO₂ to HfO₂, which should shift nothing, yet its vacuum step lies 0.26 ± 0.05 V from that of the stack with no layer, for an unknown cause. So the zero of these shifts is unsure by about that much, and those from the blank were mostly more negative than the measured ones.", "threshold_shift_of_all_cells_V": {"mean": 0.035, "standard_error": 0.078, "cells": 127, "mean_from_the_stack_with_no_layer": 0.296}, "r2SCAN": {"vacuum_step_hafnia_less_silica_eV": -1.793, "slab_gap_eV": 3.931, "highest_filled_state_shares": {"O": 0.96, "Si": 0.0, "Hf": 0.03, "Ta": 0.01, "Lu": 0.0}, "lowest_empty_state_shares": {"O": 0.32, "Si": 0.0, "Hf": 0.07, "Ta": 0.6, "Lu": 0.0}, "threshold_shift_V": 0.691, "largest_force_left_eV_per_angstrom": 0.119, "dopants": {"Lu": {"effective_coordination_number": 5.38, "oxygen_bond_angstrom": 2.236, "share_of_its_oxygens_on_Si": 0.42, "share_of_its_oxygens_on_Hf": 0.25}, "Ta": {"effective_coordination_number": 5.31, "oxygen_bond_angstrom": 1.965, "share_of_its_oxygens_on_Si": 0.12, "share_of_its_oxygens_on_Hf": 0.69}}, "Si_O_Si_bridges": 44, "oxygens_on_one_Si": 8, "O_O_bonds": 0}, "structure_from_the_learned_potentials": {"cell_angstrom": [10.5, 10.5, 30.0], "elements": "O Si O Si O O Si Si O Si O Si O O O O Si O O O O Si Si O O O Si O O O O O Si O O O O Si O O O O Si O O Si Si Si O O O Si O O Si O O O O O O Si Si O O O O O Si Si Si Si O O O O O Hf O Hf O Hf O O O O Hf O O O Hf O O O Hf Hf O O O O O Hf O O O Hf O O O O O Hf Hf Hf Hf Hf Hf O O Hf O O O O Hf Hf O Hf O O Hf O Hf O O O O Hf Hf Hf O O O O O Ta O Lu O O O O O Ta Lu O Ta O O Ta O O O O O Ta Ta O O O", "tags": "11000111100000111010100001100110101010001001010000001100100111111111110012121112111122121221121111122122122212211212212221221212222211112212121111111111111111111111111111", "positions_angstrom": [[1.709, 10.261, 13.186], [7.834, 4.341, 11.733], [5.775, 4.204, 5.746], [0.482, 7.724, 6.39], [7.397, 4.171, 7.756], [2.9, 3.666, 10.156], [5.786, 0.866, 10.286], [4.467, 7.835, 12.027], [9.069, 5.212, 12.31], [7.151, 4.893, 6.309], [1.87, 5.605, 8.625], [2.647, 4.184, 8.635], [4.549, 8.046, 6.647], [10.038, 4.964, 7.621], [6.584, 2.196, 9.721], [0.529, 6.824, 12.603], [6.495, 6.506, 9.994], [0.224, 9.252, 5.845], [7.689, 7.603, 9.809], [6.677, 8.81, 7.76], [6.692, 4.283, 12.892], [1.114, 0.074, 6.298], [10.056, 5.0, 5.99], [2.691, 8.866, 8.551], [0.391, 0.531, 7.666], [1.13, 4.36, 11.918], [2.515, 3.571, 11.715], [0.072, 7.45, 7.965], [1.223, 1.496, 5.516], [10.304, 5.888, 10.163], [0.085, 0.499, 18.661], [8.544, 4.627, 5.485], [3.198, 9.789, 9.836], [0.797, 4.043, 5.509], [2.758, 2.008, 12.222], [3.434, 2.932, 5.801], [6.801, 10.103, 10.092], [5.918, 7.465, 7.278], [4.088, 4.281, 7.9], [10.306, 6.548, 5.507], [7.428, 5.602, 15.205], [8.363, 1.619, 7.851], [0.286, 5.98, 8.646], [8.672, 0.404, 12.478], [2.669, 10.062, 6.351], [0.041, 5.587, 11.742], [9.507, 0.617, 8.473], [7.537, 9.067, 9.106], [5.611, 6.534, 8.571], [2.092, 7.518, 6.338], [8.942, 9.605, 8.578], [4.738, 3.371, 6.703], [8.471, 2.892, 11.473], [9.654, 1.121, 9.98], [7.131, 2.637, 8.241], [1.788, 3.089, 7.763], [6.094, 3.567, 17.604], [5.706, 2.26, 7.474], [6.842, 6.506, 6.341], [3.415, 6.747, 12.587], [4.389, 0.372, 9.524], [9.31, 1.494, 11.516], [6.342, 4.769, 14.419], [7.147, 5.074, 10.432], [5.413, 2.671, 20.45], [5.622, 6.995, 11.268], [4.991, 8.705, 13.306], [1.954, 0.092, 10.53], [1.64, 0.782, 11.973], [3.554, 5.54, 13.655], [1.808, 2.898, 6.125], [3.081, 8.616, 6.985], [4.977, 5.634, 14.404], [1.949, 8.987, 24.511], [0.18, 5.447, 18.781], [5.45, 8.984, 24.506], [7.108, 5.413, 18.965], [0.244, 6.841, 20.28], [10.16, 6.086, 15.746], [3.7, 2.587, 24.073], [8.655, 2.799, 17.561], [5.3, 9.588, 18.597], [5.653, 7.953, 20.021], [3.869, 0.402, 14.771], [3.702, 4.057, 22.682], [7.202, 4.055, 22.691], [0.895, 6.99, 14.538], [1.958, 6.544, 24.455], [1.989, 7.898, 20.554], [0.199, 4.06, 22.694], [7.199, 2.582, 24.077], [7.868, 2.914, 20.031], [8.975, 5.436, 20.847], [8.949, 6.543, 24.462], [3.761, 6.906, 20.271], [0.272, 1.381, 20.471], [5.425, 5.431, 20.864], [2.299, 5.505, 14.609], [1.976, 5.364, 20.73], [1.953, 3.735, 24.503], [7.204, 1.33, 22.491], [8.55, 7.199, 15.743], [3.708, 6.585, 22.496], [0.192, 1.334, 22.496], [0.947, 2.804, 17.501], [5.452, 5.174, 22.979], [0.197, 9.305, 22.697], [7.203, 6.583, 22.5], [5.285, 0.214, 20.834], [3.698, 9.305, 22.69], [8.948, 3.734, 24.51], [8.874, 4.284, 19.059], [9.034, 9.281, 18.574], [3.701, 7.836, 24.083], [1.987, 9.451, 18.966], [0.199, 7.838, 24.09], [8.95, 5.175, 22.986], [9.036, 10.381, 16.874], [5.451, 1.291, 24.443], [7.2, 7.835, 24.087], [3.699, 1.33, 22.491], [9.008, 0.361, 20.869], [7.202, 9.302, 22.692], [5.451, 6.541, 24.456], [1.682, 3.989, 19.162], [0.198, 2.587, 24.081], [3.627, 8.344, 18.741], [5.451, 10.419, 22.974], [0.202, 6.586, 22.505], [8.948, 8.986, 24.515], [1.948, 10.422, 22.979], [5.447, 3.733, 24.503], [7.258, 6.799, 20.43], [5.229, 9.025, 16.64], [9.896, 8.461, 14.79], [8.661, 1.882, 15.427], [1.948, 1.295, 24.447], [8.948, 10.422, 22.98], [7.13, 1.194, 20.433], [1.953, 5.176, 22.98], [1.933, 0.099, 20.748], [8.946, 1.292, 24.454], [6.424, 0.756, 14.748], [3.734, 0.432, 18.882], [3.632, 3.128, 18.948], [5.323, 4.263, 19.162], [0.349, 8.302, 18.719], [4.814, 1.99, 13.517], [8.902, 7.936, 20.307], [3.675, 4.128, 12.763], [2.052, 10.12, 17.03], [5.963, 3.266, 15.032], [7.31, 8.732, 14.821], [3.759, 1.634, 20.341], [8.872, 10.373, 14.479], [3.746, 8.766, 10.954], [6.982, 2.224, 16.45], [7.228, 10.028, 19.203], [2.29, 8.36, 15.033], [2.122, 10.181, 15.16], [10.419, 3.206, 19.868], [0.34, 1.728, 12.039], [3.982, 5.558, 18.756], [8.225, 7.778, 17.581], [2.072, 2.547, 20.661], [5.624, 9.54, 14.908], [10.146, 1.564, 16.877], [6.177, 0.945, 17.448], [5.488, 1.171, 11.827], [0.485, 0.845, 15.276]]}, "structure_after_r2SCAN": {"cell_angstrom": [10.5, 10.5, 30.0], "elements": "O Si O Si O O Si Si O Si O Si O O O O Si O O O O Si Si O O O Si O O O O O Si O O O O Si O O O O Si O O Si Si Si O O O Si O O Si O O O O O O Si Si O O O O O Si Si Si Si O O O O O Hf O Hf O Hf O O O O Hf O O O Hf O O O Hf Hf O O O O O Hf O O O Hf O O O O O Hf Hf Hf Hf Hf Hf O O Hf O O O O Hf Hf O Hf O O Hf O Hf O O O O Hf Hf Hf O O O O O Ta O Lu O O O O O Ta Lu O Ta O O Ta O O O O O Ta Ta O O O", "tags": "11000111100000111010100001100110101010001001010000001100100111111111110012121112111122121221121111122122122212211212212221221212222211112212121111111111111111111111111111", "positions_angstrom": [[1.68, 10.252, 13.003], [7.851, 4.432, 11.7], [5.775, 4.204, 5.746], [0.482, 7.724, 6.39], [7.397, 4.171, 7.756], [2.899, 3.693, 10.161], [5.793, 0.861, 10.271], [4.448, 7.869, 11.991], [9.06, 5.31, 12.317], [7.151, 4.893, 6.309], [1.87, 5.605, 8.625], [2.647, 4.184, 8.635], [4.549, 8.046, 6.647], [10.038, 4.964, 7.621], [6.587, 2.198, 9.722], [0.552, 6.91, 12.526], [6.49, 6.535, 9.981], [0.224, 9.252, 5.845], [7.695, 7.615, 9.813], [6.677, 8.81, 7.76], [6.678, 4.371, 12.822], [1.114, 0.074, 6.298], [10.056, 5.0, 5.99], [2.691, 8.866, 8.551], [0.391, 0.531, 7.666], [1.118, 4.416, 11.93], [2.495, 3.626, 11.713], [0.072, 7.45, 7.965], [1.223, 1.496, 5.516], [10.275, 5.879, 10.147], [0.1, 0.782, 18.244], [8.544, 4.627, 5.485], [3.199, 9.826, 9.799], [0.797, 4.043, 5.509], [2.734, 2.059, 12.199], [3.434, 2.932, 5.801], [6.802, 10.098, 10.094], [5.918, 7.465, 7.278], [4.088, 4.281, 7.9], [10.306, 6.548, 5.507], [7.449, 5.727, 15.093], [8.363, 1.619, 7.851], [0.286, 5.98, 8.646], [8.579, 0.528, 12.384], [2.669, 10.062, 6.351], [0.032, 5.643, 11.726], [9.507, 0.617, 8.473], [7.537, 9.067, 9.106], [5.611, 6.534, 8.571], [2.092, 7.518, 6.338], [8.942, 9.605, 8.578], [4.738, 3.371, 6.703], [8.519, 3.012, 11.381], [9.674, 1.16, 9.954], [7.131, 2.637, 8.241], [1.788, 3.089, 7.763], [6.176, 3.751, 17.334], [5.706, 2.26, 7.474], [6.842, 6.506, 6.341], [3.413, 6.764, 12.556], [4.412, 0.382, 9.484], [9.296, 1.59, 11.456], [6.374, 4.828, 14.37], [7.157, 5.114, 10.392], [5.355, 2.924, 20.09], [5.599, 7.03, 11.234], [5.0, 8.717, 13.257], [1.958, 0.198, 10.41], [1.624, 0.848, 11.858], [3.559, 5.583, 13.65], [1.808, 2.898, 6.125], [3.081, 8.616, 6.985], [4.973, 5.641, 14.41], [1.876, 9.228, 24.112], [0.136, 5.733, 18.427], [5.376, 9.226, 24.108], [7.032, 5.737, 18.617], [0.182, 7.107, 19.926], [10.153, 6.196, 15.581], [3.627, 2.828, 23.674], [8.696, 3.092, 17.277], [5.225, 9.761, 18.495], [5.476, 8.146, 19.883], [3.914, 0.474, 14.588], [3.629, 4.298, 22.284], [7.128, 4.297, 22.292], [0.94, 7.092, 14.446], [1.885, 6.785, 24.057], [1.916, 8.149, 20.25], [0.126, 4.301, 22.296], [7.126, 2.824, 23.679], [7.844, 3.177, 19.715], [8.896, 5.717, 20.476], [8.876, 6.784, 24.064], [3.648, 7.072, 19.927], [0.209, 1.681, 20.076], [5.334, 5.621, 20.482], [2.297, 5.571, 14.596], [1.935, 5.612, 20.363], [1.88, 3.977, 24.104], [7.13, 1.572, 22.093], [8.574, 7.348, 15.549], [3.634, 6.826, 22.098], [0.118, 1.575, 22.098], [0.974, 3.141, 17.072], [5.379, 5.415, 22.58], [0.124, 9.546, 22.299], [7.129, 6.824, 22.102], [5.221, 0.458, 20.439], [3.625, 9.546, 22.292], [8.874, 3.975, 24.112], [8.8, 4.582, 18.741], [8.988, 9.594, 18.32], [3.628, 8.077, 23.685], [1.948, 9.668, 18.694], [0.126, 8.08, 23.692], [8.876, 5.416, 22.588], [8.642, 10.918, 16.744], [5.377, 1.532, 24.044], [7.126, 8.076, 23.688], [3.625, 1.571, 22.093], [8.956, 0.621, 20.387], [7.128, 9.544, 22.294], [5.378, 6.782, 24.058], [1.672, 4.285, 18.754], [0.125, 2.828, 23.682], [3.563, 8.528, 18.44], [5.377, 10.66, 22.575], [0.128, 6.827, 22.107], [8.874, 9.228, 24.116], [1.875, 10.664, 22.581], [5.374, 3.974, 24.105], [7.227, 7.157, 20.054], [5.337, 9.205, 16.528], [9.991, 8.64, 14.726], [8.766, 2.194, 15.116], [1.874, 1.536, 24.049], [8.874, 10.664, 22.582], [7.051, 1.426, 19.931], [1.879, 5.417, 22.582], [1.833, 0.378, 20.407], [8.872, 1.533, 24.055], [6.478, 0.868, 14.851], [3.632, 0.636, 18.563], [3.605, 3.331, 18.535], [5.281, 4.501, 18.809], [0.282, 8.588, 18.402], [4.83, 2.118, 13.442], [8.919, 8.216, 20.058], [3.664, 4.165, 12.761], [2.079, 10.258, 16.771], [6.068, 3.302, 14.94], [7.365, 8.862, 14.62], [3.693, 1.902, 19.95], [8.887, 10.537, 14.372], [3.704, 8.824, 10.954], [7.112, 2.27, 16.379], [7.162, 9.91, 19.094], [2.401, 8.421, 14.897], [2.162, 10.23, 14.932], [10.397, 3.501, 19.46], [0.323, 1.782, 12.0], [3.875, 5.746, 18.375], [8.273, 8.028, 17.344], [2.015, 2.828, 20.251], [5.671, 9.644, 14.794], [10.186, 1.891, 16.54], [6.296, 1.284, 17.799], [5.482, 1.159, 11.815], [0.467, 0.88, 15.099]]}, "run_times": ["melt and quench of 2 cells with the learned potential PET-MAD, 64 runs (170 atoms): 3,289 to 6,056 s each on 4 vCPUs (AMD EPYC, Intel Xeon).", "r²SCAN relaxation, 127 runs (170 atoms): 133 to 1,243 s each on 16 vCPUs (AMD EPYC, Intel Xeon).", "HSE06 single point, 4 runs (170 atoms): 658 to 1,104 s each on 16 vCPUs (AMD EPYC, Intel Xeon)."]}